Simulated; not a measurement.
{"formula": "U3TiGe5", "space_group": "P6_3/mcm", "property": "magnetic ground state among collinear orders", "method": {"name": "r²SCAN", "program": "dft", "known_error": "On compounds of Ce, Yb and the actinides in our tests, it told rightly whether a magnet has a net moment or is an antiferromagnet in 29 of 41, and gave moments to 30 of 43 that have no magnetic order. Its competing phases and elements may have used any of our builds. Put on one zero, their energies agreed within 0.13 meV per atom in nine of ten, but about one magnetic run in fifty ended in another state."}, "notes": ["The moments are spins alone, and a site's is that within a sphere whose radius is about 0.4 of its atom's shortest bond.", "The values with spin–orbit coupling rest on a further run, with no atom moved and the spins started along c. All the others leave it out. A small change in an actinide's spin doesn't show that the coupling matters little.", "The polarisation is averaged over about 0.1 eV.", "A partly filled 5f shell has several states in r²SCAN, and a calculation can end in one that is up to 0.1 eV per atom above the lowest, with another gap and another ranking of the magnetic orders. In our tests, r²SCAN's volumes for metals with moments on uranium ran from 4% too small to 7% too large.", "The moments on uranium are the spins alone, without the orbital moment, which opposes the spin and is usually as large or larger. The real moments on uranium, and their order, may be quite different, and in many such metals they vanish.", "The fillings of the 5f orbitals in these states weren't compared, so some of the difference between them may not be a coupling of the spins.", "DFT can miss strong correlation in the 5f bands of uranium, so the real states at the Fermi level may be quite different.", "r²SCAN can give a metal moments that are too large, or that the real one lacks, and can choose the wrong order."], "caution": "Some of these results are doubtful; see the notes after them.", "structure": {"cell": {"a": 8.569, "c": 5.746}, "sites": [["U", "6g", 0.3871, 0, 0.25], ["Ti", "2b", 0, 0, 0], ["Ge", "4d", "1/3", "2/3", 0], ["Ge", "6g", 0.7406, 0, 0.25]], "relaxed_in": "r²SCAN", "starting_structure": "a calculated one from the Materials Project"}, "values": {"magnetic_order": "ferrimagnetic", "kind_of_order_is_decided_in_this_method": true, "net_moment_μB_per_formula_unit": 2.14, "magnetisation_T": 0.14, "site_moments_μB": {"U": [2.08, -2.09], "Ti": -0.14}, "spin_polarisation_at_fermi_level_percent": 30, "with_spin_orbit": {"sizes_of_spin_moments_μB": {"U": 1.85, "Ti": 0.17}, "net_spin_moment_μB_per_formula_unit": 1.87}, "without_it_on_the_same_k_points": {"sizes_of_spin_moments_μB": {"U": 2.08, "Ti": 0.14}, "net_spin_moment_μB_per_formula_unit": 2.21}, "list_of_orders": [{"order": "the ground state's order (spins opposed in none of the U–U pairs at 3.47 Å and 2/3 at 4.38 Å)", "energy_meV_per_magnetic_atom": -27}, {"order": "spins opposed in none of the U–U pairs at 3.47 Å and 1/3 at 4.38 Å", "energy_meV_per_magnetic_atom": -16.2}, {"order": "spins opposed in 1/3 of the U–U pairs at 3.47 Å and 2/3 at 4.38 Å", "energy_meV_per_magnetic_atom": -8.1}, {"order": "parallel spins", "energy_meV_per_magnetic_atom": 0}, {"order": "spins opposed in all of the U–U pairs at 3.47 Å and all at 4.38 Å", "energy_meV_per_magnetic_atom": 53}]}, "ground_state": {"method": "r²SCAN", "program": "dft", "energy_above_hull_meV_per_atom": 0}, "notes_on_the_results": {"notes": ["By their coarse meshes of k-points, the list's energies can be several meV off.", "Spins are parallel out to 3.46 Å, and opposed in 2/3 of the U–U pairs at 4.39 Å and in 2/3 at 4.60 Å.", "This is the lowest state found from 15 collinear starts. The list's distances and energies, per U, are from rougher runs with fewer k-points, on the structure relaxed from parallel spins. With the two compared states relaxed and with the full k-points, this state lies 31 meV per U below parallel spins. The list leaves out further states, from +5.1 up.", "In its magnetic order, a distortion strains the crystal by up to 0.3% and shifts atoms by up to 0.02 Å, which is averaged out in the structure that is given."]}}